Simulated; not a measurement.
{"formula": "Ta4Nb2C5", "space_group": "C2/m", "property": "relaxed structure and formation energy", "method": {"name": "r²SCAN", "program": "dft", "known_error": "On alloys and other crystals with few anions or none in our tests, it missed measured formation enthalpies by 0.05 eV per atom and volumes by 1.5% on average. Its competing phases and elements may have used one too. Put on one zero, their energies agreed within 0.13 meV per atom in nine of ten, but about one magnetic run in fifty ended in another state."}, "notes": ["A learned potential took the relaxation's first steps, and DFT finished it. No distortion of lower symmetry was looked for, except any that an order of spins or orbitals brings, so the crystal may be unstable against one.", "The values with spin–orbit coupling rest on a further run, with no atom moved. All the others leave it out.", "The hull is built from a list of measured and predicted phases of these elements, in the same method. Most of those were relaxed by a learned potential and then loosely by DFT, which in a few left the potential's cell as it was.", "In our tests the cohesive energies of 22 transition metals missed by 0.4 eV per atom on average, and a compound carries its elements' errors in proportion.", "The states at the Fermi level are averaged over about 0.1 eV.", "A label such as C1 counts that element's sites, in the structure's order.", "The formation energy is relative to bcc Ta, bcc Nb and graphite.", "Our list of phases has no other structure of this formula, so none was compared."], "values": {"formation_energy_eV_per_atom": -0.707, "energy_above_hull_meV_per_atom": 5, "cohesive_energy_eV_per_atom": 8.23, "band_gap_eV": 0.0, "states_at_fermi_level_per_eV_per_atom": 0.33, "unenhanced_sommerfeld_coefficient_mJ_per_K2_per_mol_of_atoms": 0.77, "density_g_per_cm3": 12.15, "volume_Å3_per_atom": 12.04, "magnetic_order": "none", "formation_energy_with_spin_orbit_eV_per_atom": -0.703, "band_gap_with_spin_orbit_eV": 0.0, "states_at_fermi_level_with_spin_orbit_per_eV_per_atom": 0.33, "dimensions_of_bonding": 3, "is_polar": false, "nearest_neighbours_Å": {"Nb–C": 2.13, "Ta–C": 2.13}, "neighbours": {"Ta": "5 C at 2.13 to 2.25 Å, 7 Ta (5 at 3.08, 1 at 3.22 and 1 at 3.29 Å) and 5 Nb at 3.08 to 3.29 Å", "Nb": "5 C (1 at 2.13, 2 at 2.23 and 2 at 2.25 Å), 10 Ta at 3.08 to 3.29 Å and 2 Nb at 3.15 and 3.16 Å", "C1": "2 Nb at 2.13 Å and 4 Ta at 2.25 Å", "C2": "4 Ta (2 at 2.13 and 2 at 2.25 Å) and 2 Nb at 2.25 Å", "C3": "4 Ta (2 at 2.20 and 2 at 2.21 Å) and 2 Nb at 2.23 Å"}, "lowest_mixture_of_other_formulas": [{"formula": "Ta6C5", "space_group": "P3_112", "share_of_atoms": 0.667, "formation_energy_eV_per_atom": -0.718, "structure_is_by_analogy": true}, {"formula": "Nb6C5", "space_group": "C2/m", "share_of_atoms": 0.333, "formation_energy_eV_per_atom": -0.699, "structure_is_from": "the Materials Project"}], "energy_above_that_mixture_meV_per_atom": 5}, "structure": {"cell": {"a": 5.46, "b": 9.441, "c": 5.452, "beta": 109.44}, "sites": [["Ta", "8j", 0.242, 0.1741, 0.247], ["Nb", "4i", 0.239, 0, 0.7603], ["C", "2a", 0, 0, 0], ["C", "4g", 0, 0.3306, 0], ["C", "4h", 0, 0.1668, 0.5]], "relaxed_in": "r²SCAN", "before_relaxation": {"source": "a calculated one, made by putting other elements into a structure from the Materials Project or the Crystallography Open Database and relaxing it with the learned potential PET-OMat", "space_group": "C2/m", "cell": {"a": 5.493, "b": 9.488, "c": 5.481, "beta": 109.62}, "sites": [["Ta", "8j", 0.2396, 0.1738, 0.2475], ["Nb", "4i", 0.2396, 0, 0.7643], ["C", "2a", 0, 0, 0], ["C", "4g", 0, 0.3295, 0], ["C", "4h", 0, 0.1685, 0.5]]}}, "notes_on_the_results": {"notes": ["No lower state came from starting with parallel or opposed spins."]}, "run_times": {"relaxation_and_ground_state": ["The learned potential PET-MAD, first guess at the structure, which DFT may not use (11 atoms): 11 s on 4 vCPUs (Intel Xeon).", "r²SCAN single point, 5 runs (11 atoms): from 10 s (294 k-points, light settings) to 12 s (288 k-points, light settings) on 4 vCPUs (AMD EPYC), summing to 55 s.", "r²SCAN single point, 9 runs: from 8 s (11 atoms, 294 k-points, spin-polarised, light settings) to 20 s (22 atoms, 144 k-points, spin-polarised, light settings) on 16 vCPUs (AMD EPYC), summing to 1.7 min.", "r²SCAN relaxation, 2 runs (11 atoms): 13 s (288 k-points, 6 steps) and 14 s (9×9×9 k-mesh, 4 steps) on 16 vCPUs (AMD EPYC).", "r²SCAN single point with band energies (11 atoms, 7×7×7 k-mesh, bands at 476 k-points): 13 s on 16 vCPUs (AMD EPYC).", "r²SCAN single point with density of states (11 atoms, 135 k-points, 1,080-point k-mesh for the density of states): 17 s on 16 vCPUs (Intel Xeon).", "r²SCAN+SOC single point with density of states (11 atoms, 135 k-points, 1,080-point k-mesh for the density of states): 26 s on 16 vCPUs (AMD EPYC).", "Together these used 54 vCPU-minutes."]}}